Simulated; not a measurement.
{"formula": "Cs2AgCeBr6", "space_group": "Fm-3m", "property": "band gap", "method": {"name": "HSE06, without phonons or spin–orbit coupling", "program": "dft", "known_error": "We have no test on such magnets, and in our tests on 44 magnetic insulators of 3d metals HSE06 missed the measured gap by 0.7 eV on average."}, "notes": ["The least direct gap is taken within one spin.", "The remaining notes are on the crystal's structure and ground state.", "r²SCAN+U can choose the wrong magnetic order, or give one to a crystal that really has none."], "caution": "The crystal's structure or ground state is in some doubt; see the notes after the results.", "values": {"band_gap_eV": 4.65, "gap_type": "between opposite spins", "valence_top_at": "L", "conduction_bottom_at": "L", "least_direct_gap_eV": 4.68, "least_direct_gap_at": "L", "sizes_of_the_largest_moments_within_atomic_spheres_μB": {"Ce": 0.99}}, "structure": {"cell": {"a": 11.468}, "sites": [["Cs", "8c", 0.25, 0.25, 0.25], ["Ag", "4a", 0, 0, 0], ["Ce", "4b", 0.5, 0.5, 0.5], ["Br", "24e", 0.2477, 0, 0]], "relaxed_in": "r²SCAN+U (U = 1 eV on Ce)", "starting_structure": "a calculated one from the Materials Project"}, "ground_state": {"method": "r²SCAN+U", "program": "dft", "energy_above_hull_meV_per_atom": 6, "band_gap_eV": 2.06, "magnetic_order": "ferromagnetic", "kind_of_order_is_decided_in_this_method": false}, "notes_on_the_results": {"notes": ["The valence top is in the minority spin, and the conduction bottom in the other.", "The remaining notes are on the crystal's structure and ground state.", "The magnetic order is undecided, since the lowest states are too close to rank with confidence. The spins lie 8.1 Å or more apart and hardly couple, so they would be paramagnetic at all but the lowest temperatures."]}, "run_times": {"this_property": ["HSE06 single point with band energies (10 atoms, 3×3×3 k-mesh, bands at 8 k-points, spin-polarised): 3.8 min on 16 vCPUs (Intel Xeon)."]}}